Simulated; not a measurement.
{"formula": "TlGeIrO6", "space_group": "P-31c", "property": "refractive index and optical absorption", "method": {"name": "r²SCAN by independent particles, moved to HSE06's gap, without excitons, local fields, phonons or spin–orbit coupling", "program": "dft", "known_error": "Our tests don't cover a spectrum that fails its checks."}, "notes": ["Optical spectrum by independent particles, in the DFT code with r²SCAN, without excitons, local fields, phonons or spin–orbit coupling. Every transition is moved up by 0.11 eV, which makes the least direct gap 0.26 eV, as in HSE06. That is also its band gap.", "In a magnet one shift for all transitions is crude, and those within an ion's own shell, which colour many such crystals, are missing. With Tl, spin–orbit coupling could lower the edge by anything from almost nothing to about 1.2 eV, and no value from this spectrum is corrected for that. If p, d or f levels of Tl and Ir form a band edge, spin–orbit coupling mixes them, which can brighten a weak or forbidden transition, though not one that parity forbids, and can shrink the spread between polarisations.", "Coordinates of k are in the reciprocal axes of the conventional cell.", "The remaining notes are on the crystal's structure and ground state.", "With spin–orbit coupling a gap in r²SCAN is usually too narrow, so it needn't be nearer the real one than the gap without.", "The magnetic orders were compared without spin–orbit coupling, which is strong on Ir, and can change which is lowest.", "r²SCAN can choose the wrong magnetic order, or give one to a crystal that really has none."], "caution": "Some of these results are doubtful; see the notes after them.", "values": {"refractive_index_at_589_nm": null, "onset_of_direct_absorption_at_1_per_μm_eV": null}, "structure": {"cell": {"a": 5.101, "c": 9.419}, "sites": [["Tl", "2b", 0, 0, 0], ["Ge", "2c", "1/3", "2/3", 0.25], ["Ir", "2d", "2/3", "1/3", 0.25], ["O", "12i", 0.0079, 0.3716, 0.1399]], "relaxed_in": "r²SCAN", "starting_structure": "a calculated one from the Alexandria database"}, "ground_state": {"method": "r²SCAN", "program": "dft", "energy_above_hull_meV_per_atom": 60, "magnetic_order": "antiferromagnetic"}, "notes_on_the_results": {"notes": ["The unshifted direct gap is under 0.15 eV. The dipoles grow as one over that gap, and a shift doesn't shrink them, so the absorption near the edge can be far too high. So none of the figures in these notes is given as a value.", "The transition across r²SCAN's least direct gap, at a point near k = (0.29, −0.15, 0.07), is weak: its Kane energy 2|p|²/m is 0.28 eV, as a mean over polarisations (0.43 across c and 0.00 along c). No transition at that point up to 3.0 eV higher has a mean Kane energy of 1 eV. But absorption is strong just above that gap, from transitions at other k-points, so this one doesn't describe the edge, which is given no Kane energy.", "Averaged over polarisations, absorption reaches 1 per μm (10⁴ cm⁻¹) at 0.26 eV, which is at the band gap of 0.26 eV, and 10 per μm at 0.30 eV. At 589 nm (2.10 eV) it is 11 per μm.", "Some polarisation reaches 1 per μm at 0.26 eV, and at 0.68 eV all of them do, a spread of 0.42 eV. By axis, it is first reached at 0.26 eV across c and 0.68 eV along c.", "Up to 7 eV, the mean ε₂, smoothed by 0.1 eV, has peaks of 50 at 0.4 eV, 7.6 at 2.4 eV and 4.1 at 4.5 eV.", "With the ions held, the mean permittivity is 41.44 in the static limit, for a long-wave index of 6.44 and a birefringence of 4.369. At 589 nm the mean refractive index is 3.07 (2.72 across c and 3.68 along c), with a birefringence of 0.958. That photon's energy lies above the direct gap, so the index there is the real part of a complex one, and can change fast with the wavelength. The mean index doesn't rise from 656 nm to 486, where it is 2.62 and 2.34, so it has no Abbe number.", "Sunlight (AM1.5G) offers 69.0 mA/cm² above the band gap of 0.26 eV, of which a film 500 nm thick on a mirror, with no reflection at its front, absorbs 68.2. With only the radiative loss of a perfect absorber with that gap, the film's efficiency would be 3.2%.", "HSE06 can hold up moments and open a false gap in a compound of a 4d or 5d metal that is really a metal, as many ruthenates and molybdates are.", "The remaining notes are on the crystal's structure and ground state.", "Without a U, the gap in r²SCAN of a compound with moments on an open d shell can be several times too narrow."]}, "run_times": {"this_property": ["HSE06 single point with band energies, 5 runs (18 atoms, 48 k-points, spin-polarised): from 59 s (bands at 12 k-points) to 2.5 min (bands at 11 k-points) on 16 vCPUs, summing to 9.4 min.", "PBEsol+U single point, 6 runs (18 atoms, 18 k-points, spin-polarised): 10 to 22 s each on 4 vCPUs (Intel Xeon), summing to 1.8 min.", "PBEsol+U search for the lowest filling of the orbitals (18 atoms, 18 k-points, spin-polarised, light settings): 59 s on 4 vCPUs (Intel Xeon).", "r²SCAN single point with independent-particle optics (18 atoms, 256 k-points, 139 bands, k·p interpolation between the k-points, spin-polarised): 69 s on 16 vCPUs (Intel Xeon).", "r²SCAN single point with independent-particle optics (18 atoms, 256 k-points, 1 k-point for the optics, 31 empty bands, spin-polarised): 39 s on 16 vCPUs (Intel Xeon).", "Together these used 3.2 vCPU-hours."]}}